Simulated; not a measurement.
{"material": "amorphous SiO₂/largely crystalline HfO₂ with an oxide layer of 75% Na and 25% Ga", "family": "dipole layers between amorphous silica and largely crystalline hafnia", "design": {"dopant": "Ga", "codopant": "Na", "share": 75}, "added_cations_1e14_per_cm2": {"Ga": 1.81, "Na": 5.44}, "method": "Learned potentials made this structure. NEP89 quenched the two films, and PET-MAD relaxed them, and then, with every mass set to 25 u, melted the middle of the stack at 5000 K, held it at 3200 K for 4.5 ps, cooled it to 1400 K in 9 ps and then to 100 K, and relaxed it. r²SCAN at 500 eV (PAW, Γ point, dipole correction) then relaxed it for up to 12 steps, towards 0.12 eV/Å. Atoms tagged 0 stayed where the potentials put them, and those tagged 2 moved as one body. The undoped stacks' and crystalline oxides' values were calculated beforehand in the DFT code, with the same PAW files. A threshold shift is the vacuum step of a blank, which is the same stack with a layer of HfO₂, less this stack's.", "check_against_measurements": "This method missed its check: for six elements, differences between mean shifts were 0.32 V off, where 0.25 was allowed and predicting no change gives 0.44. That supports a large change's direction, and not its size. The other quantities are unchecked. No measured shift was compared for Ga. No measured shift was compared for Na.", "limits": "There is no silicon channel, gate metal or fixed charge, and the layer was put at the interface by hand. The potentials have no explicit long-range electrostatics. PET-MAD's energies favour large dipoles more than r²SCAN's do, so it probably exaggerates differences between layers. The slab's free faces can set its gap. The melt's height is fixed by an assumed volume for each oxide, which the added thickness mostly repeats.", "note": "This is one small glass. Its step scatters from glass to glass by 0.6 to 1.2 V, depending on the layer, so only the mean of many is a prediction. A state's shares are as the DFT code divides it among the atoms, and another division would give other shares.", "zero_of_the_shifts": "The blank only adds HfO₂ to HfO₂, which should shift nothing, yet its vacuum step lies 0.26 ± 0.05 V from that of the stack with no layer, for an unknown cause. So the zero of these shifts is unsure by about that much, and those from the blank were mostly more negative than the measured ones.", "threshold_shift_of_all_cells_V": {"mean": -1.174, "standard_error": 0.081, "cells": 125, "mean_from_the_stack_with_no_layer": -0.91}, "r2SCAN": {"vacuum_step_hafnia_less_silica_eV": -0.674, "slab_gap_eV": 4.457, "highest_filled_state_shares": {"Si": 0.01, "O": 0.95, "Hf": 0.04, "Ga": 0.0, "Na": 0.0}, "lowest_empty_state_shares": {"Si": 0.07, "O": 0.5, "Hf": 0.29, "Ga": 0.07, "Na": 0.07}, "threshold_shift_V": -1.408, "largest_force_left_eV_per_angstrom": 0.096, "dopants": {"Ga": {"effective_coordination_number": 4.35, "oxygen_bond_angstrom": 1.898, "share_of_its_oxygens_on_Si": 0.5, "share_of_its_oxygens_on_Hf": 0.62}, "Na": {"effective_coordination_number": 4.23, "oxygen_bond_angstrom": 2.379, "share_of_its_oxygens_on_Si": 0.86, "share_of_its_oxygens_on_Hf": 0.48}}, "Si_O_Si_bridges": 40, "oxygens_on_one_Si": 16, "O_O_bonds": 0}, "structure_from_the_learned_potentials": {"cell_angstrom": [10.5, 10.5, 28.0], "elements": "Si Si Si O O Si O Si O O O O O Si O Si O Si O O O Si O O Si O O O O O Si Si Si O Si Si O Si O O O O Si O Si O O O O O Si Si O O O Si Si O O O Si O O Si O O O O O O O O Hf O O O Hf O O O O O O O O O O O Hf Hf O O O O Hf O Hf Hf Hf Hf Hf O O O O Hf O Hf O Hf Hf O O O O Hf O O Hf O Hf Hf Hf O O Hf Hf O Hf Hf O O O O Hf O O O O O O O O O Ga O Na Na Ga O Na O Na Na O O Na O", "tags": "10000010011110101010001000001111110011000001101000111111111011110110100012221221221222211111122111212121121212221121112221122111221221211122122111111111111111", "positions_angstrom": [[3.424, 4.984, 11.339], [4.351, 6.326, 8.952], [2.448, 8.462, 8.103], [2.838, 4.144, 6.263], [7.627, 9.33, 5.405], [5.653, 1.527, 7.852], [5.094, 0.814, 9.172], [7.677, 0.293, 6.1], [6.146, 0.677, 6.533], [3.113, 5.433, 15.228], [6.686, 9.808, 13.696], [4.04, 6.306, 10.561], [4.626, 3.961, 11.807], [7.079, 5.138, 6.205], [8.856, 10.026, 12.234], [1.261, 4.443, 6.513], [2.513, 4.323, 10.196], [0.442, 7.311, 6.454], [3.202, 0.961, 15.735], [1.574, 8.473, 6.72], [0.241, 3.421, 5.712], [9.214, 2.897, 6.028], [6.572, 5.513, 11.841], [8.537, 1.519, 5.369], [8.112, 7.9, 6.035], [5.745, 7.101, 8.794], [7.882, 7.853, 7.656], [10.353, 6.924, 7.904], [0.378, 3.05, 10.296], [0.467, 0.512, 11.196], [0.142, 7.412, 9.454], [9.638, 10.193, 10.783], [7.912, 6.369, 11.673], [0.346, 5.941, 10.189], [7.291, 6.694, 8.645], [4.309, 4.074, 6.941], [2.552, 5.335, 12.613], [8.07, 9.025, 13.343], [3.362, 9.729, 8.451], [4.557, 2.524, 7.254], [8.149, 4.062, 5.644], [8.451, 0.153, 7.517], [8.473, 1.536, 8.386], [9.745, 8.662, 10.156], [3.685, 0.186, 9.769], [7.405, 5.312, 7.797], [1.53, 8.246, 9.42], [3.285, 7.091, 8.017], [7.002, 2.208, 8.456], [9.685, 7.836, 5.601], [4.194, 2.205, 15.49], [5.893, 4.368, 12.767], [8.1, 6.546, 10.048], [6.863, 3.129, 13.059], [10.402, 3.463, 13.53], [9.705, 4.884, 13.85], [1.376, 1.898, 10.989], [8.785, 0.797, 9.867], [9.757, 2.974, 17.005], [4.376, 4.826, 8.376], [4.591, 6.096, 15.087], [5.665, 1.662, 14.996], [3.611, 3.058, 14.298], [0.976, 4.468, 9.728], [0.984, 4.418, 8.132], [2.546, 1.35, 9.952], [4.161, 10.09, 11.159], [9.368, 2.627, 7.626], [8.487, 4.648, 14.932], [7.318, 6.586, 5.471], [1.026, 5.926, 5.875], [5.529, 4.662, 6.016], [0.77, 10.073, 18.563], [3.498, 6.466, 20.809], [5.985, 1.219, 22.568], [3.498, 9.965, 20.81], [6.046, 3.032, 18.398], [6.027, 6.466, 20.611], [0.78, 6.462, 20.632], [1.796, 3.615, 16.571], [5.984, 4.717, 22.565], [3.185, 1.212, 22.629], [10.102, 10.025, 16.928], [8.425, 8.213, 22.631], [0.739, 4.712, 22.588], [5.985, 8.222, 22.561], [8.754, 2.959, 20.816], [0.492, 5.656, 14.423], [6.353, 9.838, 18.513], [0.824, 6.333, 18.555], [5.039, 8.223, 18.947], [7.549, 6.586, 16.827], [9.995, 4.714, 18.889], [6.027, 9.972, 20.607], [2.037, 6.463, 22.211], [1.949, 2.395, 12.387], [1.87, 4.082, 14.023], [8.669, 4.786, 17.168], [9.872, 1.21, 21.111], [8.825, 1.177, 17.136], [7.278, 9.964, 22.196], [2.386, 9.292, 17.813], [0.781, 9.964, 20.63], [8.262, 1.333, 15.149], [4.784, 4.731, 18.919], [2.036, 2.961, 22.211], [7.154, 3.336, 16.67], [9.869, 4.71, 21.114], [10.051, 6.469, 16.951], [7.277, 6.463, 22.198], [2.036, 9.963, 22.212], [8.754, 9.961, 20.814], [5.255, 10.03, 16.789], [1.98, 1.32, 18.423], [6.029, 2.962, 20.608], [0.86, 3.027, 18.337], [5.565, 5.032, 14.225], [7.291, 1.298, 18.436], [7.277, 2.96, 22.197], [3.185, 8.213, 22.628], [4.616, 4.715, 21.092], [3.262, 4.841, 17.334], [6.146, 6.515, 18.405], [0.782, 2.957, 20.629], [3.5, 2.964, 20.812], [8.88, 8.188, 17.064], [3.533, 0.318, 17.559], [10.291, 8.209, 18.888], [4.615, 8.217, 21.09], [4.617, 1.215, 21.091], [7.594, 8.208, 18.673], [0.741, 8.214, 22.588], [8.423, 4.71, 22.629], [7.576, 7.816, 12.324], [9.87, 8.213, 21.113], [7.3, 4.746, 18.679], [10.015, 1.242, 18.954], [2.025, 4.592, 18.936], [0.741, 1.214, 22.588], [8.427, 1.209, 22.63], [2.372, 6.633, 17.467], [8.755, 6.462, 20.819], [3.184, 4.714, 22.626], [4.833, 1.121, 18.965], [6.492, 0.013, 15.381], [9.085, 5.673, 12.521], [7.199, 6.676, 14.639], [4.072, 1.659, 12.539], [7.312, 2.911, 14.85], [8.786, 8.44, 14.653], [6.48, 0.033, 10.964], [4.78, 7.517, 14.473], [1.637, 7.255, 15.424], [10.001, 1.298, 13.558], [5.032, 5.965, 16.69], [7.637, 9.86, 16.757], [4.527, 8.368, 12.521], [4.469, 2.955, 16.945]]}, "structure_after_r2SCAN": {"cell_angstrom": [10.5, 10.5, 28.0], "elements": "Si Si Si O O Si O Si O O O O O Si O Si O Si O O O Si O O Si O O O O O Si Si Si O Si Si O Si O O O O Si O Si O O O O O Si Si O O O Si Si O O O Si O O Si O O O O O O O O Hf O O O Hf O O O O O O O O O O O Hf Hf O O O O Hf O Hf Hf Hf Hf Hf O O O O Hf O Hf O Hf Hf O O O O Hf O O Hf O Hf Hf Hf O O Hf Hf O Hf Hf O O O O Hf O O O O O O O O O Ga O Na Na Ga O Na O Na Na O O Na O", "tags": "10000010011110101010001000001111110011000001101000111111111011110110100012221221221222211111122111212121121212221121112221122111221221211122122111111111111111", "positions_angstrom": [[3.317, 4.965, 11.269], [4.351, 6.326, 8.952], [2.448, 8.462, 8.103], [2.838, 4.144, 6.263], [7.627, 9.33, 5.405], [5.653, 1.527, 7.852], [5.069, 0.857, 9.18], [7.677, 0.293, 6.1], [6.146, 0.677, 6.533], [2.96, 5.472, 14.994], [6.547, 9.777, 13.444], [3.966, 6.306, 10.539], [4.517, 3.916, 11.637], [7.079, 5.138, 6.205], [8.834, 9.981, 12.191], [1.261, 4.443, 6.513], [2.461, 4.271, 10.116], [0.442, 7.311, 6.454], [3.004, 1.0, 15.384], [1.574, 8.473, 6.72], [0.241, 3.421, 5.712], [9.214, 2.897, 6.028], [6.486, 5.465, 11.698], [8.537, 1.519, 5.369], [8.112, 7.9, 6.035], [5.745, 7.101, 8.794], [7.882, 7.853, 7.656], [10.353, 6.924, 7.904], [0.3, 3.028, 10.253], [0.436, 0.446, 11.116], [0.137, 7.4, 9.448], [9.586, 10.16, 10.73], [7.851, 6.288, 11.581], [0.323, 5.93, 10.183], [7.291, 6.694, 8.645], [4.309, 4.074, 6.941], [2.395, 5.279, 12.505], [7.956, 8.998, 13.209], [3.362, 9.729, 8.451], [4.557, 2.524, 7.254], [8.149, 4.062, 5.644], [8.451, 0.153, 7.517], [8.473, 1.536, 8.386], [9.71, 8.641, 10.106], [3.667, 0.213, 9.753], [7.405, 5.312, 7.797], [1.522, 8.238, 9.415], [3.285, 7.091, 8.017], [7.002, 2.208, 8.456], [9.685, 7.836, 5.601], [4.059, 2.217, 15.231], [5.774, 4.3, 12.582], [8.126, 6.521, 10.0], [6.721, 3.017, 12.792], [10.245, 3.341, 13.464], [9.566, 4.774, 13.71], [1.291, 1.86, 10.922], [8.754, 0.812, 9.865], [9.576, 2.965, 16.703], [4.376, 4.826, 8.376], [4.458, 6.067, 14.829], [5.502, 1.607, 14.731], [3.555, 3.13, 14.063], [0.918, 4.45, 9.716], [0.984, 4.418, 8.132], [2.491, 1.359, 9.898], [4.088, 10.142, 11.166], [9.368, 2.627, 7.626], [8.27, 4.574, 14.709], [7.318, 6.586, 5.471], [1.026, 5.926, 5.875], [5.529, 4.662, 6.016], [0.482, 10.067, 18.246], [3.188, 6.438, 20.505], [5.675, 1.192, 22.264], [3.188, 9.938, 20.507], [5.804, 2.994, 18.148], [5.718, 6.439, 20.308], [0.47, 6.434, 20.328], [1.633, 3.596, 16.215], [5.674, 4.69, 22.262], [2.876, 1.185, 22.325], [9.808, 10.06, 16.642], [8.115, 8.186, 22.328], [0.43, 4.685, 22.285], [5.675, 8.195, 22.258], [8.445, 2.932, 20.513], [0.315, 5.592, 14.28], [6.043, 9.816, 18.232], [0.564, 6.322, 18.258], [4.734, 8.2, 18.646], [7.324, 6.55, 16.565], [9.722, 4.69, 18.604], [5.717, 9.945, 20.304], [1.727, 6.436, 21.908], [1.788, 2.319, 12.359], [1.708, 4.008, 13.95], [8.429, 4.764, 16.918], [9.562, 1.183, 20.808], [8.514, 1.224, 16.893], [6.968, 9.937, 21.892], [2.04, 9.284, 17.377], [0.472, 9.937, 20.327], [8.132, 1.248, 14.85], [4.505, 4.7, 18.644], [1.727, 2.934, 21.908], [7.034, 3.131, 16.452], [9.56, 4.683, 20.81], [9.802, 6.442, 16.675], [6.968, 6.436, 21.895], [1.727, 9.936, 21.908], [8.444, 9.934, 20.511], [4.961, 9.954, 16.465], [1.71, 1.294, 18.082], [5.72, 2.935, 20.305], [0.615, 2.997, 18.042], [5.46, 4.951, 14.048], [7.006, 1.259, 18.251], [6.968, 2.933, 21.894], [2.875, 8.186, 22.324], [4.306, 4.688, 20.789], [3.048, 4.858, 17.069], [5.91, 6.52, 18.138], [0.472, 2.93, 20.326], [3.19, 2.937, 20.509], [8.633, 8.181, 16.784], [3.244, 0.275, 17.199], [10.015, 8.201, 18.575], [4.305, 8.19, 20.786], [4.307, 1.188, 20.788], [7.298, 8.191, 18.385], [0.431, 8.187, 22.285], [8.114, 4.683, 22.326], [7.54, 7.725, 12.254], [9.561, 8.186, 20.81], [7.02, 4.706, 18.381], [9.739, 1.245, 18.661], [1.748, 4.565, 18.614], [0.431, 1.187, 22.285], [8.117, 1.182, 22.327], [2.144, 6.633, 17.228], [8.445, 6.435, 20.516], [2.874, 4.687, 22.323], [4.511, 1.039, 18.648], [6.244, -0.067, 15.128], [9.008, 5.517, 12.35], [7.046, 6.622, 14.391], [3.752, 1.376, 12.592], [7.208, 2.815, 14.586], [8.595, 8.422, 14.564], [6.503, 0.935, 11.418], [4.741, 7.452, 14.168], [1.488, 7.276, 15.152], [10.12, 1.147, 13.588], [4.835, 5.958, 16.446], [7.358, 9.879, 16.53], [4.757, 8.27, 12.151], [4.295, 2.946, 16.682]]}, "run_times": ["melt and quench of 2 cells with the learned potential PET-MAD, 64 runs (158 atoms): 2,685 to 6,241 s each on 4 vCPUs (AMD EPYC, Intel Xeon).", "r²SCAN relaxation, 125 runs (158 atoms): 138 to 780 s each on 16 vCPUs (AMD EPYC, Intel Xeon).", "HSE06 single point, 4 runs (158 atoms): 514 to 1,085 s each on 16 vCPUs (AMD EPYC, Intel Xeon)."]}